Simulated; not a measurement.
{"step": "C2H5* → C2H4* + H*", "face": "NiAl(110)", "about": "Part of a network of reactions for the thermal atomic layer deposition of NiAl on itself. The slab was cut from the crystal at rev-vdW-DF2's lattice (a = 2.881 Å), and is 6.2 Å thick, with its lowest 50% of atoms held and Al and Ni outermost. In rev-vdW-DF2 it had the lowest surface energy of 8 endings of 5 low-index faces that aren't polar, each in its smallest cell, at chemical potentials midway between those of the film's equilibria with its two neighbouring solids. In rev-vdW-DF2's tests of this slab with Cl, CO and an adatom, a finer k-mesh than the energies' moved an energy of adsorption by up to 0.02 eV (1.2%), a wider cell (where the site was the same) by 0.01 eV (1.1%), and more held layers by 0.04 eV (2.9%), where the percentages are of those energies' mean size.", "method": "Plane-wave PAW DFT in our DFT code. rev-vdW-DF2 made the structures and vibrations, from starts that learned potentials proposed, and r²SCAN+rVV10, optB88-vdW and RPBE are single points on those structures. optB88-vdW is close kin to rev-vdW-DF2, so their agreement shows little, and RPBE has no dispersion, so it binds large fragments too weakly. A star marks what is adsorbed. Each fragment is alone in its cell on a clean face, where a film that grows is crowded and rough. Energies are electronic, with no zero-point energy unless they say so. The slab is Al32Ni32, with its lowest 32 atoms held, in a cell of 0.94 nm² by 22.5 Å, with a dipole correction. Its k-mesh is 2×2 shifted for structures and 3×3 for energies, which are extrapolated from a Gaussian smearing of 0.2 eV. Each energy had a search for lower electronic states. rev-vdW-DF2's also tested for a magnet, and the other methods have spin only where it found one. Wavenumbers are with the slab held still, so by the reduced mass the stretch of a bond to one of its atoms is too low, by up to about half where that atom is much the lighter. Reactants and products are each at their lowest found, and apart, from runs that aren't among those timed here. Atoms count as bonded within 1.22 times the sum of their covalent radii plus 0.1 Å, and hollows of different stacking aren't told apart.", "search": "The learned potential PET-MAD began 18 scans and 40 guesses with the bonds half made, and refined the lowest, which it also tried at 24 other places. Another learned potential climbed from 32 copies of the lowest tops. DFT tried 4 of the lowest paths, and a lower one may exist. Moves between sites and conformers are taken to be faster than the step. One calculator jumped between all these structures, which is the likely cause of any warning on its trajectory's energy.", "known_errors": ["Against 15 barriers of small molecules on Ru, Rh, Ir and NiAl, derived from measurements (three are those of functionals that match molecular beams, one of them RPBE), the mean absolute error was 0.41 eV (46% of the mean size) in rev-vdW-DF2, 0.50 (55%) in r²SCAN+rVV10, 0.35 (39%) in optB88-vdW and 0.16 (18%) in RPBE. On average rev-vdW-DF2 put the 7 from the gas 0.56 eV (77%) too low, the 5 splittings on the surface 0.29 eV (31%) too low and the 3 recombinations 0.28 eV (22%) too high. In rev-vdW-DF2, 29 differences between them of over 0.2 eV (0.87 on average) were 58% off, and 86% had the right sign. So rev-vdW-DF2 missed our pass mark (0.2 eV and 25%, with differences under 50% off and 85% right in sign). RPBE met it. Trends between faces are barely tested. No measured case had a halogen, a precursor or a large ligand, or was on Mo or a silicide.", "A random 162 steps were searched again on PET-MAD alone, about three times as hard and from another seed. In rev-vdW-DF2 its top was over 0.1 eV lower (about 14% of a typical barrier) in 24, and that much higher in 11. Only 10 of the lower ones were converged saddles that lead to the products, and those were at most 0.5 eV lower.", "As a test of the program alone, VASP made r²SCAN+rVV10 single points on the same structures for 1099 steps of smaller fragments without spin. Its barriers differed from our DFT code's by a mean 0.004 eV (0.6% of their mean size), and by at most 0.03."], "outcome": "The top is a saddle that was converged on DFT's forces, with a negative curvature along its mode. DFT relaxations from its two sides gave the structures before and after it. Those could stop at 0.05 eV/Å, so either may be a shelf and no true minimum.", "top_above_the_reactants_eV": {"rev-vdW-DF2": 0.78, "r²SCAN+rVV10": 0.64, "optB88-vdW": 0.94, "RPBE": 0.94, "range": "0.30 eV, 36% of their mean size (0.30 eV without RPBE)"}, "reaction_energy_eV": {"rev-vdW-DF2": 0.06, "r²SCAN+rVV10": -0.15, "optB88-vdW": 0.21, "RPBE": 0.27, "range": "0.42 eV, 243% of their mean size (0.36 eV without RPBE)", "signs": "differ"}, "rates": {"about": "By transition-state theory, at kT/h over the highest in free energy of the top and the two sides, with no tunnelling, diffusion or count of equivalent paths. Where two fragments meet, a constant is per site, and is to be multiplied by both coverages. The adsorbate's atoms vibrate harmonically on a rigid slab, with imaginary modes and those under 50 cm⁻¹ raised to that, which understates the entropy of what is loosely bound.", "°C": [200, 300, 400], "forward": {"rev-vdW-DF2_zero_point_change_to_the_top_eV": -0.13, "rev-vdW-DF2_prefactor_over_the_top_at_300_°C_per_s": "1.4e+12", "log10_rate_constant_per_s": {"rev-vdW-DF2": [5.2, 6.5, 7.3], "r²SCAN+rVV10": [6.7, 7.7, 8.4], "optB88-vdW": [3.5, 5.0, 6.1], "RPBE": [3.5, 5.0, 6.1], "range": [3.2, 2.7, 2.3], "range_without_RPBE": [3.2, 2.7, 2.3]}}, "backward": {"rev-vdW-DF2_zero_point_change_to_the_top_eV": -0.01, "rev-vdW-DF2_prefactor_over_the_top_at_300_°C_per_s": "4.0e+12", "log10_rate_constant_per_s": {"rev-vdW-DF2": [5.0, 6.3, 7.3], "r²SCAN+rVV10": [4.3, 5.8, 6.8], "optB88-vdW": [4.9, 6.3, 7.3], "RPBE": [5.5, 6.8, 7.7], "range": [1.2, 1.0, 0.9], "range_without_RPBE": [0.7, 0.5, 0.5]}}}, "in_rev-vdW-DF2": {"apart": {"C2H5*": "C to 1 Al", "C2H4*": "C to 1 Ni (×2)", "H*": "H to 1 Al and 2 Ni"}, "along_the_path": {"before": {"eV_against_the_top_on_the_structures_mesh": -0.72, "parting_C4–H5_Å": 1.1, "bonded": "C to 1 Al and 1 Ni"}, "top": {"eV_against_the_top_on_the_structures_mesh": 0.0, "parting_C4–H5_Å": 1.5, "bonded": "C to 1 Al and 1 Ni; C to 1 Ni; H to 1 Ni"}, "after": {"eV_against_the_top_on_the_structures_mesh": -0.51, "parting_C4–H5_Å": 2.62, "bonded": "C to 1 Ni (×2); H to 1 Al and 2 Ni"}}, "at_the_top": {"bonds_to_the_slab_Å": {"C1–Ni(s)": [2.08], "C1–Al(s)": [2.53], "C4–Ni(s)": [2.09], "H5–Ni(s)": [1.6]}, "own_bonds_Å": {"C1–H2": 1.1, "C1–H3": 1.09, "C1–C4": 1.45, "C4–H6": 1.09, "C4–H7": 1.09}, "bader_charge_e": -0.39, "bader_charges_e": {"C1": -0.28, "H2": 0.03, "H3": 0.04, "C4": -0.1, "H5": -0.17, "H6": 0.05, "H7": 0.05}, "work_function_eV": {"clean": 4.89, "with_it": 4.23}, "d_band_centre_of_the_bonded_atoms_when_clean_eV": -1.53, "largest_move_of_a_slab_atom_Å": 0.53, "wavenumbers_cm-1": "909i 103 106 109 304 403 486 719 852 938 979 1077 1117 1204 1402 1430 1550 2973 2999 3064 3082", "structure_Å": "C1 0.00 0.00 2.09; H2 -0.88 0.59 2.36; H3 0.94 0.51 2.30; C4 -0.07 -1.42 2.40; H5 -0.23 -2.39 1.26; H6 -1.01 -1.78 2.84; H7 0.82 -1.87 2.84; Al(s) -0.70 1.22 -0.02; Ni(s) 0.05 -1.11 0.33"}}, "run_times": ["a search for a fragment's poses with the learned potential PET-MAD (71 atoms): 144 s on 16 vCPUs (AMD EPYC).", "a search for a step's saddles with the learned potential PET-MAD (71 atoms): 1,679 s on 16 vCPUs (AMD EPYC).", "rev-vdW-DF2 search for a saddle and its ends in our DFT code, with the learned potential PET-MAD choosing the steps, 2 runs (71 atoms): 375 to 794 s each on 16 vCPUs (AMD EPYC).", "rev-vdW-DF2 relaxation of a slab in our DFT code (64 atoms): 23 s on 16 vCPUs (AMD EPYC).", "rev-vdW-DF2 single point on a slab in our DFT code, with a search for lower electronic states, 3 runs (64 to 71 atoms): 11 to 242 s each on 16 vCPUs (AMD EPYC).", "r²SCAN+rVV10 single point on a slab in our DFT code, with a search for lower electronic states, 2 runs (64 to 71 atoms): 71 to 157 s each on 16 vCPUs (AMD EPYC).", "optB88-vdW single point on a slab in our DFT code, with a search for lower electronic states, 2 runs (64 to 71 atoms): 18 to 50 s each on 16 vCPUs (AMD EPYC).", "RPBE single point on a slab in our DFT code, with a search for lower electronic states, 2 runs (64 to 71 atoms): 17 to 32 s each on 16 vCPUs (AMD EPYC).", "searches for saddles and their ends with a learned potential, and not DFT (71 atoms): 12 s on one shared H100.", "rev-vdW-DF2 force constants of an adsorbate by finite differences in our DFT code, 2 runs (71 atoms): 294 to 349 s each on 16 vCPUs (AMD EPYC)."]}